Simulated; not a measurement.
{"formula": "LaYPd2", "space_group": "Amm2", "property": "Bader charges", "method": {"name": "r²SCAN, with Bader's analysis of the density", "program": "our DFT code", "known_error": "In our tests on over 100 crystals, our DFT code's and VASP's mean charges of an element differed by 0.01 e in the median, and by about 0.3 e at most, in perchlorates, where our DFT code's match a calculation with all the electrons."}, "notes": ["A Bader charge is not an oxidation state: in a salt it's usually smaller, and in an alloy it also counts how the atoms share the space.", "Our own script averages the atoms' charges, and gives any maximum of the density on a bond between two like atoms of a non-metal or metalloid to those atoms.", "Electrons between the atoms, as in an electride, count as an atom's unless the density has a maximum there."], "caution": "The crystal's structure or ground state is in some doubt; see the notes after the results.", "structure": {"cell": {"a": 4.64, "b": 3.836, "c": 10.759}, "sites": [["La", "2a", 0, 0, 0], ["Y", "2b", 0.5, 0, 0.2719], ["Pd", "2a", 0, 0, 0.726], ["Pd", "2b", 0.5, 0, 0.5544]], "relaxed_in": "r²SCAN", "starting_structure": "a calculated one from the Open Quantum Materials Database"}, "values": {"mean_charges_e": {"La": 1.37, "Y": 1.64, "Pd": -1.51}, "mean_basin_volumes_Å3": {"La": 22.5, "Y": 17.0, "Pd": 28.1}}, "ground_state": {"method": "r²SCAN", "program": "our DFT code", "energy_above_hull_meV_per_atom": 11, "magnetic_order": "none"}, "notes_on_the_results": {"notes": ["The remaining notes are on the crystal's structure and ground state.", "Another structure of this formula, one built by analogy with a form of LaThPd₂, in space group P2_1/m, lies 5 meV per atom below the crystal."]}, "run_times": {"this_property": ["Our DFT code, r²SCAN single point with Bader charges (4 atoms, 2,240 k-points): 48 s on 4 vCPUs (AMD EPYC)."]}}